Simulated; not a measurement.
{"formula": "Hf(AsO4)F", "space_group": "C2/m", "property": "band gap under pressure", "method": {"name": "r²SCAN, from cells of slightly less and more volume with the shape and atoms relaxed, at 0 K", "program": "dft", "known_error": "In our tests of r²SCAN on nine mostly stiff crystals without moments, the gap's dE/d ln V was on average 1.0 eV from the measured one and its dE/dP 7 meV per GPa, though a soft crystal's error per GPa can be many times that."}, "notes": ["The slopes leave out spin–orbit coupling, which can change them.", "The remaining notes are on the crystal's structure and ground state.", "The gap in r²SCAN is typically 20 to 30% too narrow, by our tests."], "caution": "Some of these results are doubtful; see the notes after them.", "values": {"gap_slope_with_pressure_meV_per_GPa": null, "gap_slope_with_log_volume_eV": null, "least_direct_gap_slope_with_log_volume_eV": -7.38, "hydrostatic_bulk_modulus_GPa": 125}, "structure": {"cell": {"a": 8.796, "b": 6.658, "c": 6.416, "beta": 107.49}, "sites": [["Hf", "4i", 0.2153, 0, 0.1179], ["As", "4i", 0.3503, 0, 0.7064], ["O", "4i", 0.2308, 0, 0.4533], ["O", "4i", 0.4565, 0, 0.2644], ["O", "8j", 0.1962, 0.3142, 0.1401], ["F", "4i", 0.0239, 0, 0.8335]], "relaxed_in": "r²SCAN", "starting_structure": "a calculated one from the Alexandria database"}, "ground_state": {"method": "r²SCAN", "program": "dft", "energy_above_hull_meV_per_atom": 0, "band_gap_eV": 5.5, "band_gap_with_spin_orbit_eV": 5.49, "magnetic_order": "none"}, "notes_on_the_results": {"notes": ["With 2% less and more volume (steps of 0.02 in ln V), and the shape and atoms relaxed, the pressure changes by +2.57 and −2.42 GPa, which is a bulk modulus of 125 GPa. Each 1% of volume changes a by 0.39%, b by 0.31% and c by 0.41%, and the angles too.", "The r²SCAN gap changes by +106 meV when squeezed and by −141 meV when stretched. Those make no single slope, as the bottom of the conduction bands moves to another k-point when stretched. The squeezed side alone gives a dE/d ln V of −5.30 eV and the stretched side −7.07, and neither counts as a result.", "The least direct gap changes by +144 meV when squeezed and by −151 meV when stretched, so its dE/d ln V is −7.38 eV and its dE/dP is 59.1 meV per GPa."]}, "run_times": {"this_property": ["r²SCAN relaxation in a fixed cell, 7 runs (14 atoms, 245 k-points): from 14 s (2 steps) to 22 s (5 steps) on 16 vCPUs (AMD EPYC), summing to 2.1 min.", "r²SCAN single point with band energies, 3 runs (14 atoms, bands at 82 k-points): from 6 s to 9 s (both of those: 48 k-points) on 16 vCPUs (AMD EPYC), summing to 23 s.", "Together these used 41 vCPU-minutes."]}}